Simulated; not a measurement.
{"formula": "VMnP2", "space_group": "Pmc2_1", "property": "plasma frequency and Fermi velocity", "method": {"name": "r²SCAN", "program": "The DFT code and BoltzTraP2 26.3.1", "known_error": "In our tests on 28 metals, its plasma frequencies missed the measured ones by 13% in the median and were mostly too high, most of all in the magnets Fe and FeSn, at 1.7 and 2.6 times the measured."}, "notes": ["BoltzTraP2 interpolated the bands from 256 irreducible k-points. The sums over the Fermi surface are at 300 K, without spin–orbit coupling, averaged over magnetic domains. The plasma frequency is Drude's, unscreened. All electrons are taken to have one mean free path λ, which isn't calculated. Correlations that make electrons heavier are left out.", "These are the figures of the magnetic order that is given, and can change much with that order.", "The remaining notes are on the crystal's structure and ground state.", "r²SCAN can give a metal moments that are too large, or that the real one lacks, and can choose the wrong order."], "caution": "The crystal's structure or ground state is in some doubt; see the notes after the results.", "structure": {"cell": {"a": 3.326, "b": 5.979, "c": 5.575}, "sites": [["V", "2a", 0, 0.0351, 0], ["Mn", "2b", 0.5, 0.4621, 0.0074], ["P", "2a", 0, 0.3332, 0.2884], ["P", "2b", 0.5, 0.1744, 0.7208]], "relaxed_in": "r²SCAN", "starting_structure": "a calculated one from the Materials Project"}, "values": {"plasma_frequency_eV": 1.38, "rms_fermi_velocity_1e5_m_per_s": 1.38, "resistivity_times_mean_free_path_1e-16_ohm_m2": 38.4, "lowest_plasma_frequency_eV": 1.06, "highest_plasma_frequency_eV": 1.62, "resistivity_times_mean_free_path_along_best_axis_1e-16_ohm_m2": 28.2, "resistivity_times_mean_free_path_along_worst_axis_1e-16_ohm_m2": 54.8}, "ground_state": {"method": "r²SCAN", "program": "dft", "energy_above_hull_meV_per_atom": 20, "magnetic_order": "antiferromagnetic", "kind_of_order_is_decided_in_this_method": false}, "notes_on_the_results": {"notes": ["The plasma frequency is 1.62 eV along a, 1.41 along c and 1.06 along b, with a root mean square of 1.38. On their own k-mesh, these sums have 0.53 states per eV and atom at the Fermi level.", "The resistivity times λ is 28.2 × 10⁻¹⁶ Ω m² along a, 41.0 along c and 54.8 along b, with a harmonic mean of 38.4.", "The remaining notes are on the crystal's structure and ground state.", "The magnetic order is undecided, since the lowest states are too close to rank with confidence.", "In its magnetic order, a distortion shifts atoms by up to 0.02 Å, which is averaged out in the structure that is given."]}, "run_times": {"this_property": ["r²SCAN single point with band energies, 3 runs (16 atoms, 396 k-points, spin-polarised): from 45 s (bands at 104 k-points) to 77 s (bands at 256 k-points) on 16 vCPUs (AMD EPYC), summing to 3.0 min.", "BoltzTraP2, band interpolation and Boltzmann transport, 2 runs (16 atoms, 12 bands): 4 s (104 irreducible k-points) and 4 s (256 irreducible k-points) on 4 vCPUs (AMD EPYC).", "Together these used 48 vCPU-minutes."]}}